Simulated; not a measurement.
{"formula": "SrInGa", "space_group": "Imm2", "property": "Bader charges", "method": {"name": "r²SCAN, with Bader's analysis of the density", "program": "our DFT code", "known_error": "In our tests on over 100 crystals, our DFT code's and VASP's mean charges of an element differed by 0.01 e in the median, and by about 0.3 e at most, in perchlorates, where our DFT code's match a calculation with all the electrons."}, "notes": ["A Bader charge is not an oxidation state: in a salt it's usually smaller, and in an alloy it also counts how the atoms share the space.", "Our own script averages the atoms' charges, and gives any maximum of the density on a bond between two like atoms of a non-metal or metalloid to those atoms.", "Electrons between the atoms, as in an electride, count as an atom's unless the density has a maximum there."], "structure": {"cell": {"a": 4.931, "b": 7.996, "c": 8.134}, "sites": [["Sr", "2a", 0, 0, 0], ["Sr", "2b", 0, 0.5, 0.0876], ["In", "4d", 0, 0.1939, 0.3855], ["Ga", "4d", 0, 0.3262, 0.7079]], "relaxed_in": "r²SCAN", "starting_structure": "a calculated one from the Alexandria database"}, "values": {"mean_charges_e": {"Sr": 1.31, "In": -0.66, "Ga": -0.66}, "mean_basin_volumes_Å3": {"Sr": 20.9, "In": 32.1, "Ga": 27.1}}, "ground_state": {"method": "r²SCAN", "program": "our DFT code", "energy_above_hull_meV_per_atom": 56, "magnetic_order": "none"}, "run_times": {"this_property": ["Our DFT code, r²SCAN single point with Bader charges (6 atoms, 576 k-points): 28 s on 4 vCPUs (AMD EPYC)."]}}